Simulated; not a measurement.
{"formula": "ThAs", "space_group": "Pm-3m", "property": "optical response and colour of a metal", "method": {"name": "r²SCAN", "program": "dft", "known_error": "In our tests on 21 metals, its reflectance near 633 nm missed the measured one by 4 percentage points in the median, but by 19 to 28 in copper, TiN and AuAl₂, and in an earlier test by 38 in VN."}, "notes": ["The spectrum is that of independent particles, without local fields or spin–orbit coupling. The free electrons' damping isn't calculated, but taken as 0.1 eV. The transitions between bands are smeared by 0.1 eV, and their lifetimes, which would smooth peaks and dips, are left out.", "A reflectance is a flat surface's at normal incidence, and the colour is that of its mirror reflection in daylight. They and ε are means over polarisations. The film is free-standing and has that mean ε, and the sunlight is AM1.5G. The sphere is far smaller than the wavelength, and a value for a range is a mean over photon energy. The dip is the lowest clear local minimum from 390 to 750 nm, and its place is only rough.", "These are the figures of the magnetic order that is given, and can change much with that order. The plasma energy and colour can be far off if the moments are false.", "The lowest plasmon is taken as the first energy at which ε₁ rises through zero with an ε₂ under 2, or under 5 if that zero is sharp. The strongest peak of energy loss can lie far higher. Over 8 eV ε₁ often grazes zero, so the plasmon can be many eV wide, and another zero could have counted. Its energy hasn't been tested against measurement.", "The remaining notes are on the crystal's structure and ground state.", "A real form can lie above another if it is made at high pressure or temperature. DFT can also misrank two forms, as r²SCAN puts rutile above anatase, and hcp Co above bcc."], "caution": "The crystal's structure or ground state is in some doubt; see the notes after the results.", "structure": {"cell": {"a": 3.658}, "sites": [["Th", "1a", 0, 0, 0], ["As", "1b", 0.5, 0.5, 0.5]], "relaxed_in": "r²SCAN", "starting_structure": "a calculated one from the Materials Project"}, "values": {"unscreened_plasma_energy_of_free_electrons_eV": 4.2, "lowest_plasmon_eV": 9.61, "interband_onset_eV": null, "reflectance_percent": {"450 nm": 50, "550 nm": 44, "633 nm": 35, "650 nm": 35}, "permittivity_at_633_nm": {"ε1": 11, "ε2": 8.0}, "dip_in_reflectance": {"wavelength_nm": 660, "reflectance_percent": 35}, "interband_ε2": {"0.5 eV": 7.0, "0.75 eV": 9.2, "1 eV": 12, "1.25 eV": 14, "1.5 eV": 14, "2 eV": 7.7, "3 eV": 21, "5 eV": 14}, "colour_CIELAB": {"L*": 71, "a*": -3, "b*": -7, "C*": 8}, "sunlight_absorbed_by_an_opaque_piece_percent": 55, "daylight_through_a_10_nm_film_percent": 31, "absorption_of_a_small_sphere_in_water_um2_per_um3": {"400 to 700 nm": 7.3, "700 to 1350 nm": 6.7}, "mean_interband_ε2_from_800_to_2500_nm": 12}, "ground_state": {"method": "r²SCAN", "program": "dft", "energy_above_hull_meV_per_atom": 354, "magnetic_order": "ferromagnetic"}, "notes_on_the_results": {"notes": ["The mean ε₁ first rises through zero at 0.85 eV, but with an ε₂ of 13 that is too damped to count as a plasmon. The lowest zero that is sharp, or has little loss, is the plasmon at 9.61 eV.", "Up to 8 eV, the mean ε₂ of the transitions between bands has local peaks of 15 at 1.3 eV, 23 at 3.4 eV and 16 at 4.7 eV. It is already over 1 at 0.3 eV, the lowest energy that is looked at, so no onset is given. A clear window, in which it stays under 1 just above the plasmon, is looked for only where the plasmon lies under 5 eV.", "Between 0.5 and 5 eV, a small sphere of it in water absorbs with its most prominent peak at 4.04 eV, where its cross-section for each volume is 33 μm² per μm³ and ε is −0.32 + 12i. The sphere's plasmon needs ε₁ near −3.5 and a small ε₂.", "The remaining notes are on the crystal's structure and ground state.", "The crystal lies 354 meV per atom above another structure of this formula, a measured one (COD 9008741) in space group Fm-3m.", "DFT often gives a metal weak moments that the real one lacks, so this one's may not be real."]}, "run_times": {"this_property": ["r²SCAN single point with independent-particle optics (2 atoms, 4,394 k-points, 42 bands, k·p interpolation between the k-points, spin-polarised): 51 s on 4 vCPUs (AMD EPYC)."]}}